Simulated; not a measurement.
{"material": "Ba(110) on Y₂SiO₅(001) (X2 oxyorthosilicate structure)", "family": "metal films on ceramics with which they would react", "design": {"metal": "Ba(110)", "substrate": "Y2SiO5(001)"}, "interface": "Ba(110) on Y₂SiO₅(001) (X2 oxyorthosilicate structure)", "metal_structure": "bcc", "model": "A clean film on a clean face, at 0 K. It is strained to a common cell with at least six of its atoms to a layer, and never to a smaller one or a multiple of that, even where the two lattices match, so it usually meets the face at many different sites. The work of adhesion is the work to part them, or twice the metal's surface energy if that is less. The contact angle follows from it by the Young–Dupré equation.", "method": "r²SCAN+rVV10 with PAW at 450 eV, in the DFT code. The learned potential PET-MAD searched for the face's reconstruction and the film's placing, and DFT relaxed the lowest that it found, with the ceramic's lower half held and the film's outer layers rigid. There is no dipole correction. Each material's crystal and surface energy, and an insulator's band edges, were calculated once beforehand, and aren't among this design's timed runs.", "check_against_measurements": {"summary": "This method failed its check. On 45 pairs that would react, changes in the work of adhesion were 1.3 J/m² from those of liquid drops, mostly read at second hand, where 0.45 was allowed and predicting none gives 0.94. Under half of the large changes had the right sign. The drops' works were divided by 0.78, for temperature. A real drop lies on the products of its reaction, while this film lies on the unreacted crystal. The angle was not scored, and the height and any barrier are unchecked.", "properties": {}}, "caution": "Some of these results are doubtful; see the notes after them.", "work_of_adhesion_J_per_m2": 0.8, "work_to_part_J_per_m2": 0.94, "work_to_part_before_sides_relax_J_per_m2": 1.38, "work_to_part_by_PET_MAD_J_per_m2": 0.78, "given_back_as_sides_relax_J_per_m2": {"film": 0.27, "ceramic": 0.18}, "contact_angle_degrees": 0, "metal_surface_energy_J_per_m2": 0.4, "ceramic_surface_energy_mean_of_both_faces_J_per_m2": 1.57, "first_layer_above_highest_ceramic_atom_angstrom": 2.26, "first_layer_to_nearest_ceramic_atom": {"Ba–Y": {"least_angstrom": 3.49, "mean_angstrom": 3.89, "film_atoms": 8, "film_atoms_near_the_least": 4, "near_means_within_angstrom": 0.35}, "Ba–O": {"least_angstrom": 2.57, "mean_angstrom": 3.1, "film_atoms": 8, "film_atoms_near_the_least": 6, "near_means_within_angstrom": 0.35}, "Ba–Si": {"least_angstrom": 3.28, "mean_angstrom": 4.41, "film_atoms": 8, "film_atoms_near_the_least": 3, "near_means_within_angstrom": 0.35}}, "in_the_top_angstrom_of_a_cell_of_the_bare_face": "4 O and 1 Y", "area_angstrom2": 144.6, "film_principal_strains": [0.0166, 0.0021], "angle_as_laid_between_film_shortest_in_plane_bond_and_face_shortest_repeat_degrees": 55.1, "k_mesh": [2, 2, 1], "electron_barrier_with_HSE06_edges_eV": 1.75, "ceramic_HSE06_gap_on_its_mesh_eV": 6.59, "barrier_range_over_the_middle_atoms_eV": 0.62, "barrier_definition": "The bulk's HSE06 conduction edge, lined up on the electrostatic potential at the slab's middle atoms, less the slab's r²SCAN+rVV10 Fermi level. The range is the span of those atoms' line-ups. That span is between single sites of a thin, relaxed slab, and isn't the mean's error. In 173 test designs the innermost atoms alone moved the mean by at most about 0.25 eV.", "bulk_HSE06_and_r2SCAN_edges_seconds_on_16_CPUs": 223, "crystals": ["Y₂SiO₅ is indexed in C2/c, with a = 14.403 Å, b = 6.693 Å, c = 10.373 Å, β = 122.2°, as DFT relaxed it. It started from the Crystallography Open Database's entry 1542007, which PET-MAD relaxed first."], "structure_relaxed_by_PET_MAD": {"cell_angstrom": [[-10.761, 6.069, 0.0], [-2.3, -12.139, 0.0], [0.0, 0.0, 31.762]], "elements": ["Y", "Y", "Y", "O", "O", "O", "O", "O", "O", "O", "O", "O", "Y", "Y", "Y", "O", "O", "O", "O", "O", "O", "Si", "Si", "Si", "Si", "Si", "Si", "O", "O", "O", "O", "O", "O", "Y", "Y", "Y", "O", "O", "O", "O", "O", "O", "O", "O", "O", "Y", "Y", "Y", "Y", "Y", "Y", "O", "O", "O", "O", "O", "O", "O", "O", "O", "Y", "Y", "Y", "O", "O", "O", "O", "O", "O", "Si", "Si", "Si", "Si", "Si", "Si", "O", "O", "O", "O", "O", "O", "Y", "Y", "Y", "O", "O", "O", "O", "O", "O", "O", "O", "O", "Y", "Y", "Y", "Ba", "Ba", "Ba", "Ba", "Ba", "Ba", "Ba", "Ba", "Ba", "Ba", "Ba", "Ba", "Ba", "Ba", "Ba", "Ba", "Ba", "Ba", "Ba", "Ba", "Ba", "Ba", "Ba", "Ba", "Ba", "Ba", "Ba", "Ba", "Ba", "Ba", "Ba", "Ba"], "positions_angstrom": [[-3.881, -7.128, 5.669], [-9.522, 5.011, 5.669], [-6.701, -1.059, 5.669], [-8.947, -0.247, 5.5], [-6.126, -6.316, 5.5], [-1.006, -0.247, 5.5], [-2.956, -9.04, 5.752], [-8.597, 3.099, 5.752], [-5.777, -2.97, 5.752], [-11.09, -5.138, 6.25], [-5.97, 0.931, 6.25], [-3.149, -5.138, 6.25], [-7.146, -4.426, 6.514], [-4.325, -10.495, 6.514], [-9.966, 1.644, 6.514], [-10.925, -1.92, 6.462], [-8.105, -7.99, 6.462], [-2.985, -1.92, 6.462], [-8.233, -2.395, 6.711], [-5.413, -8.464, 6.711], [-11.054, 3.674, 6.711], [-9.483, -1.318, 6.63], [-6.663, -7.388, 6.63], [-1.542, -1.318, 6.63], [-10.447, -5.522, 7.696], [-5.326, 0.547, 7.696], [-2.506, -5.522, 7.696], [-2.897, -7.14, 7.769], [-10.838, -7.14, 7.769], [-5.717, -1.07, 7.769], [-8.87, -5.231, 7.824], [-3.75, 0.838, 7.824], [-11.691, 0.838, 7.824], [-12.323, -3.008, 7.683], [-7.203, 3.062, 7.683], [-4.382, -3.008, 7.683], [-9.261, -0.473, 8.027], [-6.441, -6.542, 8.027], [-1.32, -0.473, 8.027], [-6.436, -3.737, 8.432], [-3.616, -9.806, 8.432], [-9.256, 2.332, 8.432], [-11.341, -4.798, 8.832], [-6.22, 1.272, 8.832], [-3.4, -4.798, 8.832], [-7.558, -1.705, 9.018], [-4.737, -7.774, 9.018], [-10.378, 4.365, 9.018], [-7.472, -5.267, 9.621], [-2.367, 0.804, 9.62], [-10.287, 0.801, 9.623], [-11.696, -2.298, 9.81], [-8.882, -8.319, 9.736], [-3.792, -2.288, 9.816], [-8.665, -3.267, 10.284], [-5.805, -9.344, 10.254], [-0.684, -3.268, 10.251], [-8.541, -0.407, 10.651], [-5.705, -6.49, 10.67], [-0.623, -0.409, 10.672], [-10.691, -4.053, 10.914], [-5.578, 2.106, 10.952], [-2.738, -4.004, 10.946], [-3.325, -7.854, 10.891], [-8.969, 4.306, 10.881], [-6.168, -1.809, 10.957], [-9.353, -5.944, 10.914], [-4.257, 0.126, 10.932], [-1.389, -5.966, 10.934], [-1.742, -7.585, 10.974], [-9.681, -7.569, 10.923], [-4.581, -1.512, 11.003], [-5.597, -5.655, 12.052], [-2.801, -11.786, 12.098], [-8.378, 0.395, 12.054], [-6.88, -4.65, 11.974], [-4.044, -10.7, 12.096], [-9.654, 1.433, 12.002], [-12.182, -4.953, 12.357], [-6.962, 1.037, 12.385], [-4.203, -4.988, 12.427], [-7.906, -2.618, 12.193], [-5.028, -8.618, 12.15], [-10.638, 3.463, 12.136], [-11.797, -1.946, 12.401], [-8.9, -8.039, 12.281], [-3.787, -1.897, 12.393], [-9.314, -4.008, 13.149], [-4.269, 2.193, 12.975], [-1.439, -3.926, 12.909], [-8.809, -0.686, 13.23], [-6.063, -6.754, 13.229], [-0.94, -0.768, 13.228], [-8.379, -6.012, 13.077], [-3.378, 0.242, 13.064], [-11.235, 0.177, 13.095], [-17.614, -2.843, 15.33], [-12.577, -3.403, 14.478], [-19.637, 2.291, 15.848], [-20.132, -5.924, 15.122], [-15.345, -8.599, 14.898], [-11.017, -7.759, 15.899], [-15.206, 0.339, 15.087], [-13.165, -11.885, 16.822], [-18.378, -0.412, 19.073], [-14.053, -1.222, 19.078], [-9.501, -1.856, 19.567], [-20.568, -4.13, 19.213], [-16.296, -5.057, 18.94], [-11.889, -5.366, 19.186], [-18.424, -8.776, 18.72], [-14.098, -9.202, 19.438], [-17.343, -2.611, 22.721], [-13.02, -3.37, 22.721], [-19.458, 1.941, 22.721], [-19.551, -6.404, 22.721], [-15.228, -7.163, 22.721], [-10.905, -7.922, 22.721], [-15.135, 1.182, 22.721], [-13.112, -11.715, 22.721], [-18.401, -0.335, 26.262], [-14.078, -1.094, 26.262], [-9.755, -1.852, 26.262], [-20.608, -4.128, 26.262], [-16.285, -4.887, 26.262], [-11.962, -5.646, 26.262], [-18.493, -8.68, 26.262], [-14.17, -9.439, 26.262]]}, "structure_relaxed_by_DFT": {"cell_angstrom": [[-10.761, 6.069, 0.0], [-2.3, -12.139, 0.0], [0.0, 0.0, 31.762]], "elements": ["Y", "Y", "Y", "O", "O", "O", "O", "O", "O", "O", "O", "O", "Y", "Y", "Y", "O", "O", "O", "O", "O", "O", "Si", "Si", "Si", "Si", "Si", "Si", "O", "O", "O", "O", "O", "O", "Y", "Y", "Y", "O", "O", "O", "O", "O", "O", "O", "O", "O", "Y", "Y", "Y", "Y", "Y", "Y", "O", "O", "O", "O", "O", "O", "O", "O", "O", "Y", "Y", "Y", "O", "O", "O", "O", "O", "O", "Si", "Si", "Si", "Si", "Si", "Si", "O", "O", "O", "O", "O", "O", "Y", "Y", "Y", "O", "O", "O", "O", "O", "O", "O", "O", "O", "Y", "Y", "Y", "Ba", "Ba", "Ba", "Ba", "Ba", "Ba", "Ba", "Ba", "Ba", "Ba", "Ba", "Ba", "Ba", "Ba", "Ba", "Ba", "Ba", "Ba", "Ba", "Ba", "Ba", "Ba", "Ba", "Ba", "Ba", "Ba", "Ba", "Ba", "Ba", "Ba", "Ba", "Ba"], "positions_angstrom": [[-3.881, -7.128, 5.669], [-9.522, 5.011, 5.669], [-6.701, -1.059, 5.669], [-8.947, -0.247, 5.5], [-6.126, -6.316, 5.5], [-1.006, -0.247, 5.5], [-2.956, -9.04, 5.752], [-8.597, 3.099, 5.752], [-5.777, -2.97, 5.752], [-11.09, -5.138, 6.25], [-5.97, 0.931, 6.25], [-3.149, -5.138, 6.25], [-7.146, -4.426, 6.514], [-4.325, -10.495, 6.514], [-9.966, 1.644, 6.514], [-10.925, -1.92, 6.462], [-8.105, -7.99, 6.462], [-2.985, -1.92, 6.462], [-8.233, -2.395, 6.711], [-5.413, -8.464, 6.711], [-11.054, 3.674, 6.711], [-9.483, -1.318, 6.63], [-6.663, -7.388, 6.63], [-1.542, -1.318, 6.63], [-10.447, -5.522, 7.696], [-5.326, 0.547, 7.696], [-2.506, -5.522, 7.696], [-2.897, -7.14, 7.769], [-10.838, -7.14, 7.769], [-5.717, -1.07, 7.769], [-8.87, -5.231, 7.824], [-3.75, 0.838, 7.824], [-11.691, 0.838, 7.824], [-12.323, -3.008, 7.683], [-7.203, 3.062, 7.683], [-4.382, -3.008, 7.683], [-9.261, -0.473, 8.027], [-6.441, -6.542, 8.027], [-1.32, -0.473, 8.027], [-6.436, -3.737, 8.432], [-3.616, -9.806, 8.432], [-9.256, 2.332, 8.432], [-11.341, -4.798, 8.832], [-6.22, 1.272, 8.832], [-3.4, -4.798, 8.832], [-7.558, -1.705, 9.018], [-4.737, -7.774, 9.018], [-10.378, 4.365, 9.018], [-7.491, -5.258, 9.629], [-2.363, 0.818, 9.633], [-10.297, 0.812, 9.64], [-11.69, -2.276, 9.774], [-8.885, -8.323, 9.738], [-3.759, -2.262, 9.771], [-8.626, -3.26, 10.249], [-5.795, -9.337, 10.214], [-0.665, -3.255, 10.237], [-8.516, -0.406, 10.59], [-5.721, -6.508, 10.614], [-0.588, -0.352, 10.578], [-10.648, -3.992, 10.946], [-5.552, 2.098, 10.945], [-2.703, -3.981, 10.952], [-3.326, -7.852, 10.849], [-8.97, 4.289, 10.874], [-6.129, -1.799, 10.905], [-9.371, -5.938, 10.873], [-4.239, 0.141, 10.89], [-1.397, -5.957, 10.895], [-1.742, -7.566, 10.942], [-9.684, -7.561, 10.925], [-4.545, -1.487, 10.964], [-5.601, -5.672, 11.997], [-2.757, -11.774, 12.024], [-8.377, 0.376, 12.007], [-6.876, -4.662, 11.89], [-4.001, -10.686, 11.997], [-9.655, 1.397, 11.902], [-12.129, -4.983, 12.326], [-6.953, 1.006, 12.337], [-4.196, -5.021, 12.345], [-7.804, -2.625, 12.204], [-5.0, -8.622, 12.143], [-10.582, 3.419, 12.206], [-11.811, -1.957, 12.36], [-8.918, -8.004, 12.302], [-3.749, -1.88, 12.346], [-9.336, -3.972, 13.006], [-4.259, 2.167, 12.862], [-1.445, -3.957, 12.852], [-8.822, -0.725, 13.154], [-6.083, -6.764, 13.156], [-0.945, -0.763, 13.123], [-8.413, -5.955, 13.088], [-3.286, 0.232, 13.075], [-11.203, 0.158, 13.129], [-17.84, -2.768, 15.106], [-12.612, -3.448, 14.513], [-19.739, 2.536, 15.771], [-20.007, -6.044, 15.02], [-15.35, -8.648, 14.882], [-11.079, -7.775, 15.988], [-15.315, 0.458, 15.102], [-13.107, -11.593, 16.905], [-18.456, -0.42, 18.869], [-14.042, -1.213, 18.867], [-9.7, -1.933, 19.472], [-20.557, -4.225, 19.181], [-16.178, -5.064, 18.402], [-11.958, -5.505, 19.168], [-18.524, -8.764, 18.722], [-14.293, -9.217, 19.446], [-17.321, -2.603, 22.606], [-12.998, -3.362, 22.606], [-19.436, 1.949, 22.606], [-19.528, -6.397, 22.606], [-15.206, -7.156, 22.606], [-10.883, -7.914, 22.606], [-15.113, 1.19, 22.606], [-13.09, -11.708, 22.606], [-18.378, -0.327, 26.148], [-14.056, -1.086, 26.148], [-9.733, -1.845, 26.148], [-20.586, -4.121, 26.148], [-16.263, -4.879, 26.148], [-11.94, -5.638, 26.148], [-18.471, -8.673, 26.148], [-14.148, -9.432, 26.148]]}, "work_of_adhesion_is_capped": "The calculated work to part is larger than the metal's own work of cohesion, so the work of adhesion is the latter. The work to part is the interface's, and a margin of under about 0.1 J/m² doesn't settle which would break first.", "notes_on_the_results": {"warnings": ["The first layer's atoms have moved sideways against one another by 0.7 Å in rms, so that layer has turned or rearranged under the rest of the film, and the results are for that structure. In PET-MAD this placing takes 0.78 J/m² to part, against a median of 0.84 for all 16.", "By PET-MAD's energies of known phases, these two would react, by 0.25 eV an atom. This is their contact before any new phase has grown."]}, "run_times": ["search of a film's placings with PET-MAD (128 atoms): 214 s on 16 vCPUs (AMD EPYC).", "r²SCAN+rVV10 relaxation of a slab, 5 runs (32 to 128 atoms): 18 to 994 s each on 16 vCPUs (AMD EPYC, Intel Xeon).", "r²SCAN+rVV10 levels of a slab (128 atoms): 97 s on 16 vCPUs (Intel Xeon)."]}